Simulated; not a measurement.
{"material": "amorphous SiO₂/largely crystalline HfO₂ with an oxide layer of 75% Dy and 25% Zr", "family": "dipole layers between amorphous silica and largely crystalline hafnia", "design": {"dopant": "Dy", "codopant": "Zr", "share": 25}, "added_cations_1e14_per_cm2": {"Dy": 5.44, "Zr": 1.81}, "method": "Learned potentials made this structure. NEP89 quenched the two films, and PET-MAD relaxed them, and then, with every mass set to 25 u, melted the middle of the stack at 5000 K, held it at 3200 K for 4.5 ps, cooled it to 1400 K in 9 ps and then to 100 K, and relaxed it. r²SCAN in our DFT code at 500 eV (PAW, Γ point, dipole correction) then relaxed it for up to 12 steps, towards 0.12 eV/Å. Atoms tagged 0 stayed where the potentials put them, and those tagged 2 moved as one body. The undoped stacks' and crystalline oxides' values were calculated beforehand in our DFT code, with the same PAW files. A threshold shift is the vacuum step of a blank, which is the same stack with a layer of HfO₂, less this stack's. The learned potential is poor for open 4f shells, so it melted Y in place of Dy, and only the DFT relaxation tells the two apart. There Dy is trivalent, with its 4f electrons held in the core, so their levels are left out of the gap.", "check_against_measurements": "This method missed its check: for six elements, differences between mean shifts were 0.32 V off, where 0.25 was allowed and predicting no change gives 0.44. That supports a large change's direction, and not its size. The other quantities are unchecked. Measured with Dy alone, in other stacks: about −0.25 V from a 1 nm cap, of which an unknown share reached the interface (Van Elshocht et al., Journal of Vacuum Science and Technology B 27, 209, 2009). No measured shift was compared for Zr.", "limits": "There is no silicon channel, gate metal or fixed charge, and the layer was put at the interface by hand. The potentials have no explicit long-range electrostatics. PET-MAD's energies favour large dipoles more than r²SCAN's do, so it probably exaggerates differences between layers. The slab's free faces can set its gap. The melt's height is fixed by an assumed volume for each oxide, which the added thickness mostly repeats.", "note": "This is one small glass. Its step scatters from glass to glass by 0.6 to 1.2 V, depending on the layer, so only the mean of many is a prediction. A state's shares are as our DFT code divides it among the atoms, and another division would give other shares.", "caution": "Some of these results are doubtful; see the notes after them.", "zero_of_the_shifts": "The blank only adds HfO₂ to HfO₂, which should shift nothing, yet its vacuum step lies 0.26 ± 0.05 V from that of the stack with no layer, for an unknown cause. So the zero of these shifts is unsure by about that much, and those from the blank were mostly more negative than the measured ones.", "threshold_shift_of_all_cells_V": {"mean": -0.361, "standard_error": 0.074, "cells": 127, "mean_from_the_stack_with_no_layer": -0.1}, "r2SCAN": {"vacuum_step_hafnia_less_silica_eV": -0.979, "slab_gap_eV": 3.693, "highest_filled_state_shares": {"Si": 0.0, "O": 0.93, "Hf": 0.01, "Dy": 0.05, "Zr": 0.0}, "lowest_empty_state_shares": {"Si": 0.0, "O": 0.42, "Hf": 0.51, "Dy": 0.01, "Zr": 0.06}, "threshold_shift_V": -0.637, "largest_force_left_eV_per_angstrom": 0.073, "dopants": {"Dy": {"effective_coordination_number": 5.38, "oxygen_bond_angstrom": 2.272, "share_of_its_oxygens_on_Si": 0.41, "share_of_its_oxygens_on_Hf": 0.52}, "Zr": {"effective_coordination_number": 4.66, "oxygen_bond_angstrom": 2.045, "share_of_its_oxygens_on_Si": 0.2, "share_of_its_oxygens_on_Hf": 0.7}}, "Si_O_Si_bridges": 43, "oxygens_on_one_Si": 10, "O_O_bonds": 0}, "structure_from_the_learned_potentials": {"cell_angstrom": [10.5, 10.5, 29.0], "elements": "Si O Si O O O O O O Si O O O O Si Si O Si O Si O O O O Si O Si Si O O Si O O Si Si Si O O O Si O Si O O O Si Si Si Si O O O O O O O O O O O Si Si O O Si O O Si O O O O Hf O O O O O O O O O O O Hf Hf Hf O Hf O O O O O Hf Hf O O Hf O Hf O O O Hf O O O O Hf Hf O O Hf O O O O Hf Hf O O Hf Hf O O Hf O O Hf O O O Hf Hf O O O Hf O Hf O Hf O Dy O O Dy O Dy O O O Dy Zr O Dy O O O O Zr Dy O O", "tags": "111010101100101011100001100001100000100110101101111001101110001000011100111121222112111212221112212122221211222122212111211211122111122112212222111111111111111111111", "positions_angstrom": [[5.492, 8.299, 11.819], [9.971, 1.28, 10.088], [2.58, 8.848, 11.521], [9.895, 1.526, 6.179], [6.182, 2.736, 12.341], [2.95, 8.216, 5.457], [1.606, 7.558, 11.683], [3.954, 6.67, 8.882], [9.245, 3.457, 11.626], [8.77, 2.163, 10.749], [7.539, 0.433, 5.41], [5.524, 9.154, 5.382], [10.003, 6.004, 11.283], [8.316, 4.594, 7.822], [7.86, 10.064, 11.649], [4.426, 3.384, 8.705], [3.833, 1.525, 12.316], [7.297, 4.211, 9.037], [1.798, 2.013, 10.699], [0.412, 2.685, 6.722], [1.203, 8.597, 7.368], [1.874, 0.763, 8.346], [1.94, 2.366, 6.306], [7.659, 5.216, 10.294], [9.421, 2.414, 16.392], [10.326, 4.081, 6.157], [7.068, 9.426, 5.852], [8.041, 10.284, 8.452], [0.317, 2.795, 8.351], [5.455, 8.262, 10.177], [2.203, 1.32, 12.138], [9.375, 7.399, 7.402], [2.1, 6.208, 6.951], [9.219, 7.242, 5.785], [4.06, 9.236, 6.111], [2.875, 1.327, 7.156], [1.475, 1.713, 13.5], [3.12, 4.274, 8.376], [8.546, 5.795, 5.46], [8.722, 5.046, 11.545], [6.311, 9.733, 12.158], [1.636, 7.568, 6.178], [8.852, 9.128, 12.465], [5.764, 4.244, 8.351], [7.659, 2.773, 9.746], [4.694, 2.909, 11.838], [8.265, 1.59, 6.287], [4.213, 8.24, 9.13], [0.638, 6.873, 10.559], [4.55, 2.927, 10.226], [7.741, 10.04, 10.008], [0.289, 7.352, 5.252], [3.415, 0.221, 6.112], [8.06, 3.377, 16.487], [2.984, 8.938, 9.945], [9.588, 9.929, 8.116], [8.218, 5.251, 13.055], [3.978, 8.742, 12.372], [8.224, 1.155, 11.933], [7.849, 1.303, 7.866], [10.303, 8.498, 8.166], [2.657, 5.803, 8.426], [1.488, 5.955, 9.536], [7.112, 9.356, 7.484], [8.732, 4.411, 6.278], [4.313, 8.902, 7.663], [8.168, 8.371, 5.251], [0.908, 1.669, 9.374], [1.827, 10.204, 11.986], [10.464, 8.072, 9.707], [4.19, 2.051, 7.802], [7.878, 3.098, 5.786], [4.294, 10.177, 18.363], [5.667, 1.248, 17.923], [2.586, 6.438, 17.86], [7.931, 8.609, 19.67], [0.7, 4.44, 23.748], [7.875, 3.47, 19.222], [4.201, 4.44, 23.748], [0.7, 9.689, 23.749], [9.452, 2.03, 21.739], [4.334, 6.822, 15.531], [4.287, 9.391, 16.149], [7.701, 9.688, 23.748], [5.948, 7.817, 16.368], [2.807, 8.056, 16.104], [6.159, 7.734, 19.686], [4.202, 9.688, 23.749], [2.398, 7.591, 19.58], [5.952, 10.006, 21.929], [5.949, 2.033, 21.739], [9.452, 10.005, 21.928], [4.106, 1.594, 15.496], [0.229, 3.394, 16.537], [5.729, 2.434, 16.203], [2.45, 8.538, 23.32], [4.198, 7.248, 23.686], [2.5, 9.029, 17.949], [9.452, 3.289, 23.321], [7.666, 1.063, 20.138], [4.202, 5.873, 22.218], [7.703, 4.439, 23.749], [7.704, 7.247, 23.689], [4.202, 1.998, 23.696], [7.527, 5.119, 17.77], [2.451, 4.757, 21.93], [4.273, 0.898, 20.075], [5.795, 6.383, 18.13], [9.452, 4.753, 21.926], [5.952, 3.288, 23.322], [9.452, 8.537, 23.32], [9.353, 5.965, 18.068], [0.701, 7.247, 23.693], [4.203, 0.626, 22.223], [2.445, 7.284, 21.735], [5.963, 8.985, 18.019], [0.702, 1.998, 23.695], [2.561, 1.048, 18.133], [4.176, 4.973, 18.517], [9.392, 7.309, 19.64], [2.453, 2.036, 21.741], [0.986, 0.281, 16.168], [9.36, 2.172, 19.668], [2.451, 3.29, 23.324], [0.401, 8.598, 19.108], [2.688, 3.715, 17.999], [2.495, 2.382, 19.627], [5.952, 4.756, 21.931], [5.952, 7.281, 21.737], [6.064, 2.322, 19.592], [3.991, 6.15, 20.108], [0.6, 3.345, 19.593], [7.584, 6.095, 20.009], [7.702, 0.623, 22.222], [0.701, 5.875, 22.219], [0.801, 6.21, 20.062], [4.3, 3.468, 19.92], [7.701, 1.997, 23.691], [0.703, 0.626, 22.222], [2.968, 4.344, 15.139], [7.704, 5.872, 22.22], [9.454, 7.281, 21.737], [5.951, 8.538, 23.319], [2.452, 10.009, 21.932], [0.81, 4.901, 18.09], [4.199, 8.688, 19.797], [9.404, 1.735, 14.935], [0.104, 9.936, 14.29], [5.881, 4.019, 14.882], [7.754, 2.972, 13.768], [7.353, 6.382, 16.092], [6.567, 8.83, 14.836], [5.754, 3.859, 17.814], [2.046, 2.348, 15.557], [0.817, 10.403, 18.091], [0.657, 0.836, 20.0], [8.103, 7.425, 13.987], [9.563, 1.395, 17.748], [1.909, 8.605, 14.566], [9.585, 8.37, 15.089], [6.675, 1.329, 14.892], [4.403, 5.113, 14.194], [5.151, 10.449, 14.249], [4.001, 4.241, 12.438], [6.023, 7.074, 12.653]]}, "structure_after_r2SCAN": {"cell_angstrom": [10.5, 10.5, 29.0], "elements": "Si O Si O O O O O O Si O O O O Si Si O Si O Si O O O O Si O Si Si O O Si O O Si Si Si O O O Si O Si O O O Si Si Si Si O O O O O O O O O O O Si Si O O Si O O Si O O O O Hf O O O O O O O O O O O Hf Hf Hf O Hf O O O O O Hf Hf O O Hf O Hf O O O Hf O O O O Hf Hf O O Hf O O O O Hf Hf O O Hf Hf O O Hf O O Hf O O O Hf Hf O O O Hf O Hf O Hf O Dy O O Dy O Dy O O O Dy Zr O Dy O O O O Zr Dy O O", "tags": "111010101100101011100001100001100000100110101101111001101110001000011100111121222112111212221112212122221211222122212111211211122111122112212222111111111111111111111", "positions_angstrom": [[5.302, 8.48, 11.825], [9.958, 1.348, 10.132], [2.435, 8.99, 11.445], [9.895, 1.526, 6.179], [5.91, 2.518, 12.486], [2.95, 8.216, 5.457], [1.588, 7.618, 11.672], [3.954, 6.67, 8.882], [9.116, 3.581, 11.656], [8.752, 2.251, 10.77], [7.539, 0.433, 5.41], [5.524, 9.154, 5.382], [10.022, 6.026, 11.24], [8.316, 4.594, 7.822], [7.751, 10.173, 11.602], [4.426, 3.384, 8.705], [3.606, 1.621, 12.292], [7.283, 4.247, 9.021], [1.767, 2.207, 10.604], [0.412, 2.685, 6.722], [1.203, 8.597, 7.368], [1.874, 0.763, 8.346], [1.94, 2.366, 6.306], [7.619, 5.304, 10.239], [9.15, 3.001, 16.143], [10.326, 4.081, 6.157], [7.068, 9.426, 5.852], [8.041, 10.284, 8.452], [0.317, 2.795, 8.351], [5.356, 8.337, 10.197], [2.0, 1.437, 12.027], [9.375, 7.399, 7.402], [2.1, 6.208, 6.951], [9.219, 7.242, 5.785], [4.06, 9.236, 6.111], [2.875, 1.327, 7.156], [1.177, 1.873, 13.307], [3.12, 4.274, 8.376], [8.546, 5.795, 5.46], [8.676, 5.19, 11.494], [6.198, 9.871, 12.063], [1.636, 7.568, 6.178], [8.736, 9.242, 12.423], [5.764, 4.244, 8.351], [7.641, 2.822, 9.745], [4.538, 2.95, 11.81], [8.265, 1.59, 6.287], [4.149, 8.252, 9.123], [0.654, 6.904, 10.542], [4.582, 2.872, 10.203], [7.704, 10.058, 9.984], [0.289, 7.352, 5.252], [3.415, 0.221, 6.112], [7.832, 3.999, 16.232], [2.875, 8.937, 9.871], [9.588, 9.929, 8.116], [8.088, 5.532, 12.94], [3.819, 9.043, 12.303], [8.143, 1.242, 11.904], [7.849, 1.303, 7.866], [10.303, 8.498, 8.166], [2.657, 5.803, 8.426], [1.493, 5.972, 9.532], [7.112, 9.356, 7.484], [8.732, 4.411, 6.278], [4.313, 8.902, 7.663], [8.168, 8.371, 5.251], [0.889, 1.683, 9.352], [1.611, 10.355, 11.723], [10.458, 8.099, 9.708], [4.19, 2.051, 7.802], [7.878, 3.098, 5.786], [3.906, 10.792, 18.05], [5.268, 1.856, 17.687], [2.203, 7.053, 17.515], [7.555, 9.234, 19.31], [0.299, 5.109, 23.415], [7.505, 4.095, 18.955], [3.8, 5.109, 23.415], [0.3, 10.358, 23.416], [9.052, 2.7, 21.406], [3.98, 7.284, 15.266], [3.972, 9.884, 15.743], [7.3, 10.357, 23.415], [5.556, 8.362, 16.066], [2.475, 8.578, 15.785], [5.775, 8.384, 19.358], [3.801, 10.358, 23.415], [2.023, 8.217, 19.255], [5.551, 10.675, 21.596], [5.549, 2.702, 21.406], [9.051, 10.674, 21.595], [3.822, 2.053, 15.202], [-0.012, 3.934, 16.237], [5.329, 2.999, 15.971], [2.05, 9.207, 22.986], [3.797, 7.917, 23.353], [2.156, 9.634, 17.62], [9.051, 3.958, 22.988], [7.279, 1.703, 19.816], [3.801, 6.542, 21.885], [7.302, 5.108, 23.416], [7.303, 7.916, 23.356], [3.802, 2.668, 23.362], [7.172, 5.721, 17.553], [2.05, 5.427, 21.597], [3.812, 1.535, 19.749], [5.425, 7.0, 17.849], [9.051, 5.422, 21.593], [5.551, 3.957, 22.989], [9.051, 9.207, 22.987], [8.992, 6.582, 17.761], [0.3, 7.916, 23.36], [3.802, 1.296, 21.89], [2.045, 7.953, 21.402], [5.55, 9.594, 17.686], [0.301, 2.667, 23.361], [2.169, 1.696, 17.738], [3.802, 5.592, 18.199], [9.027, 7.943, 19.304], [2.052, 2.705, 21.407], [0.632, 0.737, 15.867], [9.0, 2.8, 19.356], [2.05, 3.959, 22.99], [0.051, 9.23, 18.827], [2.326, 4.338, 17.697], [2.112, 3.005, 19.287], [5.552, 5.425, 21.597], [5.551, 7.951, 21.404], [5.689, 2.97, 19.296], [3.584, 6.788, 19.773], [0.2, 3.993, 19.236], [7.208, 6.729, 19.683], [7.302, 1.292, 21.888], [0.3, 6.544, 21.886], [0.419, 6.846, 19.729], [3.919, 4.113, 19.612], [7.301, 2.666, 23.358], [0.302, 1.295, 21.889], [2.806, 4.726, 14.826], [7.303, 6.542, 21.886], [9.054, 7.95, 21.404], [5.55, 9.208, 22.985], [2.052, 10.679, 21.598], [0.446, 5.534, 17.723], [3.817, 9.337, 19.504], [9.144, 2.269, 14.713], [-0.212, 10.269, 14.084], [5.682, 4.494, 14.584], [7.517, 3.368, 13.7], [6.966, 6.869, 15.847], [6.407, 9.285, 14.603], [5.4, 4.465, 17.53], [1.75, 2.779, 15.293], [0.449, 10.99, 17.786], [0.308, 1.486, 19.686], [7.939, 7.702, 14.011], [9.249, 1.975, 17.468], [1.573, 9.011, 14.213], [9.4, 8.697, 15.095], [6.474, 1.8, 14.992], [4.222, 5.576, 13.869], [5.072, 11.028, 13.985], [3.965, 4.387, 12.237], [5.64, 7.205, 12.708]]}, "notes_on_the_results": {"known_limit": "Where our DFT code holds a lanthanide's 4f shell in the core, it uses pslibrary's PAW files with an added f projector. That projector was set by agreement with VASP, so a repeat in VASP isn't wholly independent. "}, "run_times": ["melt and quench of 2 cells with the learned potential PET-MAD, 64 runs (165 atoms): 3,005 to 5,240 s each on 4 vCPUs (AMD EPYC).", "r²SCAN relaxation in our DFT code, 128 runs (165 atoms): 149 to 958 s each on 16 vCPUs (AMD EPYC, Intel Xeon).", "HSE06 single point in our DFT code, 4 runs (165 atoms): 611 to 1,019 s each on 16 vCPUs (AMD EPYC, Intel Xeon)."]}